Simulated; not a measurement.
{"formula": "NaLi2LaAs2", "space_group": "P-3m1", "property": "effective masses", "method": {"name": "r²SCAN without spin–orbit coupling or phonons, as the bare bands' conductivity masses, averaged over each edge's carriers at 300 K", "program": "The DFT code and BoltzTraP2 26.3.1", "known_error": "In our tests against HSE06 with spin–orbit coupling, r²SCAN's mean masses were 8% off for the electrons of 12 semiconductors and 13% off for the holes of nine, which were mostly too light."}, "notes": ["A carrier's mass is the harmonic mean over directions.", "The distance to the next band is the least at one k-point, among the states within 0.1 eV of the edge."], "structure": {"cell": {"a": 4.435, "c": 7.255}, "sites": [["Na", "1a", 0, 0, 0], ["Li", "2d", "1/3", "2/3", 0.1554], ["La", "1b", 0, 0, 0.5], ["As", "2d", "1/3", "2/3", 0.7511]], "relaxed_in": "r²SCAN", "starting_structure": "a calculated one, made by putting other elements into a structure from the Materials Project or the Crystallography Open Database and relaxing it with the learned potential PET-OMat"}, "values": {"electron_mass_mₑ": 0.54, "electron_masses_by_direction_mₑ": {"in the ab plane": 0.44, "along c": 0.91}, "electron_density_of_states_mass_mₑ": 1.4, "effective_density_of_conduction_states_at_300_K_per_cm3": 4e+19, "conduction_bottom_at": "L", "distance_to_the_next_conduction_band_eV": 1.21, "hole_mass_mₑ": 0.52, "hole_masses_by_direction_mₑ": {"in the ab plane": 1.6, "along c": 0.22}, "hole_density_of_states_mass_mₑ": 0.98, "effective_density_of_valence_states_at_300_K_per_cm3": 2.5e+19, "valence_top_at": "Γ", "distance_to_the_next_valence_band_eV": 0.1}, "ground_state": {"method": "r²SCAN", "program": "dft", "energy_above_hull_meV_per_atom": 0, "magnetic_order": "none"}, "notes_on_the_results": {"notes": ["The remaining notes are on the crystal's structure and ground state.", "At its size, the gap in r²SCAN is typically 20 to 40% too narrow, by our tests, and can be under half the real one."]}, "run_times": {"this_property": ["r²SCAN single point with band energies, 4 runs (6 atoms, 100 k-points): from 5 s (bands at 54 k-points) to 11 s (bands at 236 k-points) on 4 vCPUs (AMD EPYC), summing to 32 s.", "r²SCAN single point with band energies, 2 runs (6 atoms, 100 k-points, bands at 320 k-points): 6 to 11 s each on 16 vCPUs (AMD EPYC).", "BoltzTraP2, band interpolation and Boltzmann transport (6 atoms, 4 bands, 761 irreducible k-points): 38 s on 4 vCPUs (Intel Xeon).", "Together these used 9.2 vCPU-minutes."]}}